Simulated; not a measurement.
{"what": "the W 4f and Se 3d XPS lines at a defect", "defect": "a vacancy of Se", "place": "1.6 Å into the monolayer WSe₂ from interface 1, monolayer WSe₂ under amorphous HfO₂", "stack": "amorphous HfO₂ on monolayer WSe₂", "model": "The clean cell has 210 atoms and is 13.2 × 11.4 Å in the plane. It repeats 6 Å of monolayer WSe₂ and 14 Å of amorphous HfO₂, with no vacuum. The periodic stack alternates unstrained monolayer WSe₂ with amorphous HfO₂, whose outermost O atoms are 12 Å apart, across van der Waals gaps. Two Se atoms have weak bonds, of 3.2 and 3.3 Å, to exposed Hf. The oxide's faces have 2.7 hydroxyl groups per nm². The oxide was melted and quenched alone, between flat walls, on the learned potential NEP89, and then annealed on the learned potential PET-MAD, while a restraint kept the film from polarising along the normal. This one was chosen from 8 that r²SCAN+rVV10 relaxed, by their energies, gaps, built-in fields and odd coordinations. r²SCAN+rVV10 aged it by keeping whichever of 126 local disturbances lowered it, and relaxed its atoms and its period. It is one model of many possible local structures.", "method": "XPS binding energies by ΔSCF in VASP 6.6.1, with plane waves to 420 eV and PAW potentials, in the screened hybrid HSE06, the meta-GGA r²SCAN and the GGA PBEsol, each self-consistent. A binding energy is the total energy with one core electron taken from one atom, less the ground state's, with the atoms held. The valence electrons relax about the hole. The hole is spherical and has no spin, and the other core electrons are frozen, so there are no multiplets, spin–orbit splittings, satellites or widths. The structures were relaxed beforehand in our DFT code's HSE06 with D3(BJ). The runs have the one k-point (¼, ¼, ¼). The electron leaves the cell, and the hole's periodic images are removed by this study's own solution of Komsa and Pasquarello's model, with the layers' calculated optical permittivities. That leaves a lone hole at its nearest interface, with the thick layer on each side going on for ever, and with any layer of under 8.5 Å between them as it is. No layer has free carriers. That model has 0.9 Å of vacuum on each side of the monolayer, which best fitted the calculated potential about holes in such stacks. The defect has the lowest form that a search found near its site, from starts that were built by rule or proposed by learned potentials. It's named as it was built, and its bonds show what it became. Only a few of the added and near atoms have a hole. Most near ones were picked for a bond to an added atom or for the largest change of their potential in our DFT code, so they aren't typical. Each charge has the spin that a search for lower electronic states found in our DFT code, and keeps it with the hole. Of the charges that stayed at the defect, those given are up to three that HSE06 has lowest as the Fermi level crosses the gap of monolayer WSe₂, with the one at its top, and the neutral one of a bare O vacancy. None under −4 was tried, and those over +4 only for some impurities and added protons. The defect's own images are removed by that model too, with static permittivities, and its cell is lined up with the clean stack at the far atoms. The PAW files are H, Hf_sv_GW, O, Se_GW and W_sv_GW. VASP's warning from BRMIX comes once, as a charged cell's run starts from neutral atoms' densities, and is harmless there. Where mixing didn't settle, a run went on by direct minimisation, and any error from FEXCP is that first try's.", "known_errors": "Against measurements, this study's HSE06 values (r²SCAN's at metals) were off on average by 0.32 eV (28.4%) in 55 shifts of atoms at interfaces or defects (with the right sign in 50 of the 51 of 0.3 eV or more), 0.33 eV (12.1%) in 16 shifts between layers (with the right sign in 16 of the 16 of 0.3 eV or more) and 0.42 eV (42% of a typical shift of 1 eV) in 38 lines counted from another element's or from a metal's Fermi level. Our marks are 25% with nine right signs in ten for each of the first two groups, and 0.5 eV for the third. By those, the first misses. Without GeO₂'s values, whose miss led us to change Ge's PAW file, the first group was 0.29 eV (26.6%) off, and the first misses. 49 more measured values have no calculated one. A measured peak's assignment to a bonding is itself often inferred, and some were measured on another shell, as Ga's and Ge's 3d. Of the shifts in the first two groups, W's 3 were 0.08 eV (22%) off, too small. As a test of the frozen core, HSE06's shifts between gas molecules were set against all-electron ΔSCF in PySCF: W 4f was, in one shift, 0.20 eV (5%) too large; Se 3d was, in one shift, 0.06 eV (2%) too small. In r²SCAN, a cell of twice the area moved six shifts in three clean stacks by up to 0.04 eV (4% of a shift of 1 eV), and a 4 × 4 mesh of k-points by up to 0.01. A shift between two layers includes this model's interface dipole. Its error can only be judged from the band offsets, which have the functional's own error too. Over this study's defects the size checks average 0.02, 0.03 and 0.07 eV at charges 0, ±1 and ±2 (about 9, 3 and 6% of the initial-state changes), though far-reaching forms have none. At ±3 and ±4, where few have one, the correction for the defect's images averages 0.4 eV (25%). No higher charge has one, so those are the least sure. ", "notes": ["An unpaired electron splits the lines of the atoms that it lies on, and the values are of the mean."], "conventions": "A shift is positive where the binding energy is higher, and counts from a layer's mean line in the clean stack: W 4f and Se 3d from that of the monolayer WSe₂. A mean line is that of the layer's regular inner atoms, with their mean initial state and the mean screening of up to three of them. A shift's initial-state part is that of the core's Kohn–Sham level in the ground state, and its final-state part is the rest, which comes from how the hole is screened. Each binding energy is calculated as a difference from the same line in a gas, and put on an absolute scale by the measured W 4f₇/₂ at 37.92 eV in W(CO)₆ (as given in Chen, Lawrence Berkeley Laboratory preprint LBL-11443, 1980). A shift uses no measured value. The valence edge of monolayer WSe₂ is the lone sheet's, at the layer's middle in the clean stack, in each functional's own bands, and a crystal's includes spin–orbit coupling. Its distance from this cell's last filled level is our DFT code's, with r²SCAN's for PBEsol. A measurement from the Fermi level is higher by that level's height over the edge. An IAO charge is an atom's charge in our DFT code's intrinsic atomic orbitals, in HSE06, without the hole. Atoms keep their numbers in the clean stack. A depth counts from the plane that divides two layers, which an interface's own atoms can lie on either side of. Interface 1 is monolayer WSe₂ under amorphous HfO₂. Interface 2 is monolayer WSe₂ over amorphous HfO₂. Added atoms follow the last. A change is an atom's binding energy with the defect, less its own in the clean stack. Places in Å count from the defect's centre, with z across the layers.", "mean_lines_of_the_clean_stack": [{"line": "W 4f", "layer": "monolayer WSe₂", "inner_atoms": 16, "of_which_a_hole_counts_in_the_mean": 1, "shift_eV": "the zero", "W 4f₇/₂ binding energy from the valence edge of monolayer WSe₂, eV": {"HSE06": 31.66, "r²SCAN": 31.52, "PBEsol": 31.54}, "standard_deviation_of_their_initial_state_shifts_in_PBEsol_eV": 0.06, "slope_of_the_layer's_initial_state_shifts_along_z_in_PBEsol_eV_per_nm": 0.05, "part of the line that is screening by the other layers, in the continuum model, eV": 0.11}, {"line": "Se 3d", "layer": "monolayer WSe₂", "inner_atoms": 30, "of_which_a_hole_counts_in_the_mean": 1, "shift_eV": "the zero", "Se 3d binding energy from the valence edge of monolayer WSe₂, less that of gaseous H₂Se from the vacuum, eV": {"HSE06": -8.44, "r²SCAN": -8.36, "PBEsol": -8.11}, "standard_deviation_of_their_initial_state_shifts_in_PBEsol_eV": 0.1, "slope_of_the_layer's_initial_state_shifts_along_z_in_PBEsol_eV_per_nm": 0.05, "part of the line that is screening by the other layers, in the continuum model, eV": 0.13}], "the_same_atoms_in_the_clean_stack": [{"atom": "W17", "place": "3.2 Å into the monolayer WSe₂ from interface 2", "bonds_angstrom": {"Se40": 2.516, "Se18": 2.517, "Se8": 2.521, "Se39": 2.522, "Se19": 2.523, "Se7": 2.534}, "iao_charge": 0.31, "W 4f shift, eV": {"HSE06": 0.09, "r²SCAN": 0.09, "PBEsol": 0.08}, "parts_of_PBEsol's_shift_eV": {"initial_state": 0.09, "final_state": -0.01}}, {"atom": "Se21", "place": "1.6 Å into the monolayer WSe₂ from interface 1", "bonds_angstrom": {"W32": 2.509, "W35": 2.511, "W20": 2.512}, "bond_angles_degrees": [82, 82, 83], "iao_charge": -0.11, "Se 3d shift, eV": {"HSE06": -0.01, "r²SCAN": -0.01, "PBEsol": -0.01}, "parts_of_PBEsol's_shift_eV": {"initial_state": 0.0, "final_state": -0.01}}], "with_the_defect": [{"charge": "0", "net_spin_moment_mu_B": 0, "Fermi levels at which our DFT code's HSE06 has it lowest of the charges that stayed at the defect, in eV over the valence edge of monolayer WSe₂ where that layer comes nearest, in a gap of 1.75 eV": [0.0, 1.12], "place": "1.6 Å into the monolayer WSe₂ from interface 1", "broken_bonds_angstrom": {"Hf54–O148": 2.9, "Hf65–O178": 2.98}, "atoms_with_a_hole": [{"atom": "W17", "which": "2.5 Å from the defect's centre", "place": "3.1 Å into the monolayer WSe₂ from interface 2", "bonds_angstrom": {"Se8": 2.486, "Se40": 2.505, "Se19": 2.519, "Se18": 2.525, "Se39": 2.53, "W20": 3.091, "W6": 3.11}, "iao_charge": 0.28, "W 4f shift, eV": {"HSE06": 0.1, "r²SCAN": 0.08, "PBEsol": 0.07}, "parts_of_PBEsol's_shift_eV": {"initial_state": 0.13, "final_state": -0.06}, "change_eV": {"HSE06": 0.01, "r²SCAN": -0.01, "PBEsol": -0.01}, "parts_of_PBEsol's_change_eV": {"initial_state": 0.03, "final_state": -0.04}}, {"atom": "Se21", "which": "3.1 Å from the defect's centre", "place": "1.7 Å into the monolayer WSe₂ from interface 1", "bonds_angstrom": {"W32": 2.491, "W20": 2.517, "W35": 2.539}, "bond_angles_degrees": [82, 82, 84], "iao_charge": -0.12, "Se 3d shift, eV": {"HSE06": -0.03, "r²SCAN": -0.03, "PBEsol": -0.04}, "parts_of_PBEsol's_shift_eV": {"initial_state": 0.0, "final_state": -0.04}, "change_eV": {"HSE06": -0.02, "r²SCAN": -0.02, "PBEsol": -0.02}, "parts_of_PBEsol's_change_eV": {"initial_state": 0.0, "final_state": -0.02}}], "near_atoms_angstrom": {"W17": [1.44, -0.94, -1.77], "W20": [-0.11, 1.74, -1.76], "W6": [-1.67, -0.95, -1.72], "Se18": [3.08, -0.04, -0.07], "Se21": [1.52, 2.73, -0.12], "Se10": [-1.71, 2.69, -0.05], "Se39": [1.49, -2.82, -0.09], "Se27": [-1.7, -2.84, -0.04], "Se2": [-3.32, -0.08, -0.01], "Se8": [-0.14, -0.05, -3.47], "Hf94": [0.61, 1.06, 3.26], "O128": [-1.32, 0.27, 3.37], "O150": [0.1, 2.74, 2.38], "W32": [3.17, 1.83, -1.75], "W9": [-3.4, 1.81, -1.67], "W38": [-0.12, -3.82, -1.74], "O185": [0.68, -0.97, 4.06]}, "PBEsol's initial-state changes of the near atoms' lines, with no hole, eV": {"W17 4f": 0.03, "W20 4f": 0.02, "W6 4f": 0.01, "Se18 3d": 0.01, "Se21 3d": 0.0, "Se10 3d": 0.0, "Se39 3d": 0.0, "Se27 3d": 0.0, "Se2 3d": 0.0, "Se8 3d": -0.07, "Hf94 4f": 0.0, "O128 1s": 0.03, "O150 1s": 0.07, "W32 4f": 0.04, "W9 4f": 0.04, "W38 4f": 0.02, "O185 1s": 0.03}}, {"charge": "−1", "net_spin_moment_mu_B": 1, "hirshfeld_spins_in_dft's_HSE06": {"W6": 0.39, "W17": 0.53}, "Fermi levels at which our DFT code's HSE06 has it lowest of the charges that stayed at the defect, in eV over the valence edge of monolayer WSe₂ where that layer comes nearest, in a gap of 1.75 eV": [1.13, 1.66], "place": "1.6 Å into the monolayer WSe₂ from interface 1", "broken_bonds_angstrom": {"Hf54–O148": 3.0, "Hf65–O178": 3.07}, "atoms_with_a_hole": [{"atom": "W17", "which": "2.5 Å from the defect's centre", "place": "3.1 Å into the monolayer WSe₂ from interface 2", "bonds_angstrom": {"Se19": 2.489, "Se8": 2.495, "Se18": 2.513, "Se40": 2.518, "Se39": 2.541, "W20": 3.087}, "iao_charge": 0.25, "W 4f shift, eV": {"HSE06": -0.64, "r²SCAN": -0.62, "PBEsol": -0.58}, "parts_of_PBEsol's_shift_eV": {"initial_state": -0.53, "final_state": -0.05}, "change_eV": {"HSE06": -0.73, "r²SCAN": -0.71, "PBEsol": -0.66}, "parts_of_PBEsol's_change_eV": {"initial_state": -0.62, "final_state": -0.04}}, {"atom": "Se21", "which": "3.1 Å from the defect's centre", "place": "1.7 Å into the monolayer WSe₂ from interface 1", "bonds_angstrom": {"W32": 2.498, "W20": 2.524, "W35": 2.547}, "bond_angles_degrees": [82, 83, 85], "iao_charge": -0.15, "Se 3d shift, eV": {"HSE06": -0.33, "r²SCAN": -0.33, "PBEsol": -0.32}, "parts_of_PBEsol's_shift_eV": {"initial_state": -0.31, "final_state": -0.01}, "change_eV": {"HSE06": -0.32, "r²SCAN": -0.32, "PBEsol": -0.31}, "parts_of_PBEsol's_change_eV": {"initial_state": -0.31, "final_state": 0.0}}], "near_atoms_angstrom": {"W20": [-0.14, 1.69, -1.75], "W17": [1.53, -0.91, -1.82], "W6": [-1.73, -0.9, -1.75], "Se18": [3.1, -0.03, -0.07], "Se21": [1.52, 2.71, -0.14], "Se39": [1.5, -2.8, -0.13], "Se10": [-1.72, 2.68, -0.05], "Se27": [-1.71, -2.81, -0.06], "Se2": [-3.34, -0.06, -0.01], "Hf94": [0.61, 1.07, 3.25], "Se8": [-0.13, -0.07, -3.49], "O128": [-1.31, 0.27, 3.38], "O150": [0.1, 2.74, 2.39], "W32": [3.19, 1.83, -1.76], "W38": [-0.13, -3.83, -1.74], "W9": [-3.42, 1.81, -1.67], "O185": [0.68, -0.97, 4.06]}, "PBEsol's initial-state changes of the near atoms' lines, with no hole, eV": {"W20 4f": -0.4, "W17 4f": -0.62, "W6 4f": -0.54, "Se18 3d": -0.31, "Se21 3d": -0.31, "Se39 3d": -0.33, "Se10 3d": -0.3, "Se27 3d": -0.33, "Se2 3d": -0.31, "Hf94 4f": -0.02, "Se8 3d": -0.43, "O128 1s": -0.02, "O150 1s": 0.02, "W32 4f": -0.27, "W38 4f": -0.24, "W9 4f": -0.25, "O185 1s": -0.02}}, {"charge": "−2", "net_spin_moment_mu_B": 0, "Fermi levels at which our DFT code's HSE06 has it lowest of the charges that stayed at the defect, in eV over the valence edge of monolayer WSe₂ where that layer comes nearest, in a gap of 1.75 eV": [1.66, 1.75], "place": "1.6 Å into the monolayer WSe₂ from interface 1", "broken_bonds_angstrom": {"Hf54–O148": 3.07, "Hf65–O178": 3.11}, "atoms_with_a_hole": [{"atom": "W17", "which": "2.6 Å from the defect's centre", "place": "3.0 Å into the monolayer WSe₂ from interface 2", "bonds_angstrom": {"Se19": 2.474, "Se8": 2.494, "Se40": 2.506, "Se18": 2.511, "Se39": 2.547}, "iao_charge": 0.17, "W 4f shift, eV": {"HSE06": -1.31, "r²SCAN": -1.24, "PBEsol": -1.15}, "parts_of_PBEsol's_shift_eV": {"initial_state": -1.09, "final_state": -0.06}, "change_eV": {"HSE06": -1.4, "r²SCAN": -1.32, "PBEsol": -1.23}, "parts_of_PBEsol's_change_eV": {"initial_state": -1.18, "final_state": -0.05}}, {"atom": "Se21", "which": "3.0 Å from the defect's centre", "place": "1.8 Å into the monolayer WSe₂ from interface 1", "bonds_angstrom": {"W32": 2.517, "W20": 2.554, "W35": 2.56}, "bond_angles_degrees": [83, 87, 87], "iao_charge": -0.22, "Se 3d shift, eV": {"HSE06": -0.74, "r²SCAN": -0.72, "PBEsol": -0.67}, "parts_of_PBEsol's_shift_eV": {"initial_state": -0.68, "final_state": 0.01}, "change_eV": {"HSE06": -0.72, "r²SCAN": -0.7, "PBEsol": -0.66}, "parts_of_PBEsol's_change_eV": {"initial_state": -0.68, "final_state": 0.02}}], "near_atoms_angstrom": {"W20": [-0.25, 1.62, -1.74], "W6": [-1.72, -0.83, -1.74], "W17": [1.59, -0.9, -1.88], "Se21": [1.5, 2.64, -0.19], "Se18": [3.12, -0.06, -0.08], "Se39": [1.53, -2.78, -0.17], "Se10": [-1.76, 2.67, -0.03], "Se27": [-1.68, -2.79, -0.09], "Se2": [-3.34, -0.04, 0.0], "Hf94": [0.62, 1.07, 3.23], "Se8": [-0.11, -0.1, -3.52], "O128": [-1.3, 0.27, 3.38], "O150": [0.1, 2.76, 2.39], "W32": [3.25, 1.77, -1.78], "W38": [-0.1, -3.83, -1.76], "O185": [0.69, -0.97, 4.06], "W9": [-3.44, 1.82, -1.68]}, "PBEsol's initial-state changes of the near atoms' lines, with no hole, eV": {"W20 4f": -0.92, "W6 4f": -0.93, "W17 4f": -1.18, "Se21 3d": -0.68, "Se18 3d": -0.62, "Se39 3d": -0.6, "Se10 3d": -0.57, "Se27 3d": -0.6, "Se2 3d": -0.57, "Hf94 4f": -0.02, "Se8 3d": -0.79, "O128 1s": -0.07, "O150 1s": -0.02, "W32 4f": -0.65, "W38 4f": -0.48, "O185 1s": -0.08, "W9 4f": -0.54}}], "agreement_of_the_functionals_on_the_changes": {"margin": 0.1, "all methods": {"on_each_atom's_sign": {"agree": 4, "disagree": 0, "too_close_to_tell": 2}, "on_each_pair's_order": {"agree": 13, "disagree": 0, "too_close_to_tell": 2}}, "r²SCAN against HSE06": {"on_each_atom's_sign": {"agree": 4, "disagree": 0, "too_close_to_tell": 2}, "on_each_pair's_order": {"agree": 13, "disagree": 0, "too_close_to_tell": 2}, "mean_difference": 0.0167, "mean_absolute_difference_as_percent_of_the_mean_size": 4.4, "mean_absolute_difference_in_changes_between_atoms_as_percent_of_their_mean_size": 6.1}, "PBEsol against HSE06": {"on_each_atom's_sign": {"agree": 4, "disagree": 0, "too_close_to_tell": 2}, "on_each_pair's_order": {"agree": 13, "disagree": 0, "too_close_to_tell": 2}, "mean_difference": 0.0483, "mean_absolute_difference_as_percent_of_the_mean_size": 10.3, "mean_absolute_difference_in_changes_between_atoms_as_percent_of_their_mean_size": 12.6}}, "median minutes for one hole on 32 CPUs, with each functional starting from the last one's orbitals": {"PBEsol": 4.4, "r²SCAN": 7.0, "HSE06": 53.5}, "run_times": ["single points of the ground state in VASP, in PBEsol, then r²SCAN, then HSE06, 4 runs (209 to 210 atoms): 3,666 to 5,940 s each on 32 vCPUs (AMD EPYC).", "single points with a core hole in VASP, in PBEsol, then r²SCAN, then HSE06, 10 runs (209 to 210 atoms): 2,361 to 7,538 s each on 32 vCPUs (AMD EPYC, Intel Xeon).", "single points with a core hole in VASP, in PBEsol, then r²SCAN, 2 runs (209 atoms): 1,337 to 1,443 s each on 32 vCPUs (AMD EPYC)."]}